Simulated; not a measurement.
{"formula": "IrAl", "space_group": "Pm-3m", "property": "vacancy", "of": {"defect": "Ir vacancy", "charge": 0}, "method": {"name": "r²SCAN supercell, relaxed in a fixed cell", "program": "dft", "known_error": "In 25 pure metals the vacancy's energy was 0.3 eV from the measured one on average and up to 1.1 eV off; no alloy or metallic compound was checked, and of magnetic compounds only two oxides, whose O vacancies were 0.3 and 0.9 eV too high."}, "notes": ["It is in a supercell of 64 atoms that repeats every 10.4 Å.", "In the compound the chemical potential of Ir is at most its element's, and wherever it is lower, the vacancy costs less by as much.", "The values leave out spin–orbit coupling."], "caution": "Some of these results are doubtful; see the notes after them.", "values": {"formation_energy_with_its_atom_put_in_its_element_eV": 0.81, "the_same_with_no_atom_moved_eV": 1.55, "element_as": "fcc Ir (space group Fm-3m)", "change_of_net_moment_muB": 0.0}, "structure": {"cell": {"a": 2.993}, "sites": [["Ir", "1a", 0, 0, 0], ["Al", "1b", 0.5, 0.5, 0.5]], "relaxed_in": "r²SCAN", "starting_structure": "a calculated one from the Materials Project"}, "ground_state": {"method": "r²SCAN", "program": "dft", "energy_above_hull_meV_per_atom": 0, "magnetic_order": "none"}, "notes_on_the_results": {"notes": ["Relaxing moves the nearest atoms: 8 Al by 0.14 Å inwards on average; 6 Ir by 0.02 Å outwards on average.", "The defect shifts the Fermi level of so small a cell, so the energy can lie 0.5 eV above a lone defect's.", "A learned potential (PET-OMat) gave DFT its first guess, and found no other low minimum by pushing the atoms around this vacancy."]}, "run_times": {"this_property": ["The learned potential PET-OMat, relaxations of a supercell with a vacancy (63 atoms, 1 defect position): 21 s on 16 vCPUs (Intel Xeon).", "r²SCAN relaxation in a fixed cell, 2 runs (3×3×3 k-mesh): 26 s (64 atoms, 3 steps) and 28 s (63 atoms, 4 steps) on 16 vCPUs (AMD EPYC).", "r²SCAN single point, 3 runs (63 atoms): from 27 s (6×6×6 k-mesh) to 42 s (3×3×3 k-mesh, spin-polarised) on 16 vCPUs (AMD EPYC), summing to 1.8 min.", "r²SCAN single point, 3 runs: from 1 s (2 atoms, 864 k-points) to 39 s (63 atoms, 3×3×3 k-mesh) on 4 vCPUs (Intel Xeon), summing to 43 s.", "Together these used 51 vCPU-minutes.", "Its runs, timed or not, include those on the perfect crystal, but not any shared ones behind its element's energy."]}}